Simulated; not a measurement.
{"formula": "La2ZrS5", "space_group": "Pnma", "property": "each d shell's own U and V, and the gap and moments with them", "method": {"name": "linear response for U and V, starting from the crystal as relaxed in r²SCAN", "program": "dft", "settings": {"element": "Zr"}, "run_in": "PBEsol+U+V", "as_run": ["The DFT code calculated U and V by linear response in PBEsol, without spin and with no atom moved, and repeated that until they were self-consistent."], "by_quantity": ["band gap: PBEsol with its own U and V"], "in_general": "U, the repulsion within a d shell, and V, that with the ligands' p shells, come from their occupations' response to shifted levels, self-consistently in PBEsol, on the ground state's structure and magnetic order. A U belongs to its functional and orbitals, here the 2+ ions'. Gaps missed measured ones by 0.7 eV on average. A 3d oxide's valence top can be falsely O p, as in LiCoO₂. The DFT code calculates the states, their responses and each U and V. Our own scripts take means, gaps and orbitals' shares from its outputs, and the middle of any V that it gives only as a range.", "caveats": ["U and V are calculated, but the orbitals on which they act were chosen here partly for giving gaps nearer to some measured ones, perhaps including this crystal's."]}, "notes": ["The DFT code calculated U and V by linear response in PBEsol, without spin and with no atom moved, and repeated that until they were self-consistent."], "structure": {"cell": {"a": 11.599, "b": 8.224, "c": 7.445}, "sites": [["La", "8d", 0.1724, 0.0013, 0.0529], ["Zr", "4c", 0.0093, 0.25, 0.5729], ["S", "4c", 0.0046, 0.25, 0.9417], ["S", "4c", 0.19, 0.25, 0.3576], ["S", "4c", 0.2932, 0.25, 0.8368], ["S", "8d", 0.0762, 0.5339, 0.6739]], "relaxed_in": "r²SCAN", "starting_structure": "a measured one from the Crystallography Open Database"}, "values": {"mean_U_by_linear_response_in_eV": 3.19, "mean_V_to_the_ligands_by_linear_response_in_eV": 0.45, "band_gap_by_PBEsol+U+V_in_eV": 1.02, "largest_moment_of_an_atom_by_PBEsol+U+V_in_μB": 0, "d_share_of_the_valence-band_top_by_PBEsol+U+V_in_%": 1}, "notes_on_the_results": {"notes": ["U: Zr 3.19 eV. V: Zr–S 0.46 eV at 2.57 Å and 0.36 to 0.49 eV at 2.75 Å, with 0.46 eV at lengths between.", "Raising the d levels of one Zr atom drives electrons out of its shell at 0.514 per eV with the potential held, and at 0.207 once the other electrons have responded. U is roughly the difference of those two rates' reciprocals.", "Occupations of the natural d orbitals, out of 1: Zr, 2.19 electrons, 0.31, 0.28, 0.24, 0.13 × 2 of each spin.", "Band gap: U and V give 1.02 eV, the same U alone gives 1.03 eV, and plain PBEsol gives 1.00 eV.", "Within 0.3 eV of the k-mesh's band edges, the valence band is 94% S p, and the conduction band 8% S p, 3% Zr d and 90% other orbitals. Here d is counted on the 2+ ions' orbitals, and the other orbitals are all the rest, such as s bands and the other cations' empty shells."]}, "run_times": {"this_calculation": ["PBEsol+U+V self-consistent Hubbard parameters by DFPT with ground states and bands (32 atoms, 4 k-points, 4-point q-mesh): 8.1 min on 32 vCPUs (Intel Xeon)."]}}